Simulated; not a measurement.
{"material": "Mo2N", "space_group": "I4_1/amd (141)", "method": "Plane-wave PAW DFT in our DFT code, on a perfect, fully ordered crystal, which may really be disordered, or stable only at another pressure or temperature. The main method, r²SCAN, relaxed it at 0 K within its space group, and searched its primitive cell for a lower electronic or magnetic state. Its Fermi surface is in r²SCAN, PBEsol, LAK (the meta-GGA of Lebeda, Aschebrock and Kümmel), HSE06 and r²SCAN with spin–orbit coupling, all from that structure and any moments, with no further search. Spin–orbit coupling is left out unless it's named. The interpolated bands were cut into sheets at a row of energies, for a thermal mean at 295 K, and Chambers's formula was summed over the electrons' semiclassical orbits on them, without magnetic breakdown. Except in any section on phonons, the scattering isn't calculated. Every state is assumed to have either the same mean free path λ or the same relaxation time, whose size then cancels from the weak-field Hall coefficient. In r²SCAN, PBEsol, LAK and r²SCAN with spin–orbit coupling the sheets are the program's coarser ones, since the run with the usual ones failed. The Hall tensors for assumed scattering in r²SCAN, PBEsol, LAK and r²SCAN with spin–orbit coupling, at 295 K, and any bands' parts of them, come instead from further runs, in which our own code summed the weak-field limit of Chambers's formula over the sheets' triangles, with no orbits. Those sheets were cut at the usual accuracy, though in r²SCAN, LAK and r²SCAN with spin–orbit coupling without the program's optional refinement.", "definitions": "The Hall tensor R is that of E = (R B) × J, and is negative for electrons. Its mean is a third of its trace. The Hall density is 1/|eR|, from that mean, and counts the carriers only for a single round pocket. ρλ is the resistivity times an equal path, and its mean is that of the mean conductivity. The Hall mobility is the size of the mean R over the mean resistivity, so in an anisotropic metal it mixes directions. It's left out where the anisotropy is extreme, or puts it above the mobility for every choice of axes. The ballistic conductance is per area of the named plane. x lies along a, y in the plane of a and b, and z at right angles to both.", "tests": "Our tests, as shares of a Hall tensor's largest component (or of 0.5e-10 m³/C, if that is more), for assumed scattering: in the main method, finer meshes and sheets moved about 4,000 metals' tensors at 0 K by a median 0.3%, about one in 100 by over 10%, and the worst by 56%. Our own sum over the triangles stands in for the orbits where the usual sheets failed, where ρλ differs over tenfold between directions, or where the tensors at 0 and 295 K lie very far apart. In PBEsol, VASP with BoltzTraP2 repeated 131 cells of up to 8 atoms within a median 2.5% for equal paths and 5% for equal times, though a tenth were over about 20% off, and the worst 73%. The finer settings moved the mean transverse magnetoresistance at 100 T nm by a median 0.3% of itself and up to 20%, where it's over 0.001%. HSE06's k-mesh is twice as coarse as the others', and neither it nor the phonons' meshes were tested.", "lab_check": "Our Hall coefficients missed their lab check, which was fixed beforehand for equal paths. In 15 nonmagnetic compounds at room temperature, two of them silicides and none an aluminide, the main method's differed from the measured ones by a median 59%, with one sign wrong, and 5 of 14 elements' signs were wrong too. For equal times the compounds' differed by 57%, with no sign wrong. With the phonons' own scattering they differed by 39%, with no sign wrong, in the 14 that gave a value. Most of the measurements are of films or were read off figures, and three doubtful ones were left out. Other studies of three of our worst misses, which we looked for only afterwards, differ from those used by up to tenfold and lie nearer to ours, so these figures may overstate our errors up to twofold.", "series": ["The Mo–N system: Hall coefficients", "Crystals in I4_1/amd with 2 N and 4 X in the primitive cell: Hall coefficients"], "doubts": ["Some of these results are doubtful; see the notes after them."], "with_the_phonons'_scattering": {"method": "The linearised Boltzmann equation was solved at 295 K, at each functional's own 0 K lattice and without spin–orbit coupling, with harmonic phonons and their couplings from density-functional perturbation theory. It leaves out thermal expansion, anharmonicity, defects and all other scattering. The mean free path is ρλ over the resistivity, averaged over three axes.", "no_result": {"r²SCAN": "Its harmonic phonons have imaginary modes, of up to 13i meV, beside which the scattering has no converged value."}}, "Hall_coefficient_at_295_K_for_assumed_scattering_1e-10_m3_C": {"r²SCAN": {"equal_mean_free_paths": {"field along a": -1.37, "field along c": -1.7, "mean": -1.48}, "equal_relaxation_times": {"field along a": -1.04, "field along c": -1.19, "mean": -1.09}}, "PBEsol": {"equal_mean_free_paths": {"field along a": -1.44, "field along c": -1.73, "mean": -1.53}, "equal_relaxation_times": {"field along a": -1.17, "field along c": -0.964, "mean": -1.1}}, "LAK": {"equal_mean_free_paths": {"field along a": -1.33, "field along c": -1.5, "mean": -1.39}, "equal_relaxation_times": {"field along a": -1.0, "field along c": -1.21, "mean": -1.07}}, "HSE06": {"equal_mean_free_paths": {"field along a": -1.25, "field along c": -1.61, "mean": -1.37}, "equal_relaxation_times": {"field along a": -1.0, "field along c": -1.26, "mean": -1.09}}, "r²SCAN with spin–orbit coupling": {"equal_mean_free_paths": {"field along a": -1.46, "field along c": -1.79, "mean": -1.57}, "equal_relaxation_times": {"field along a": -1.0, "field along c": -1.31, "mean": -1.1}}}, "its_mean_for_equal_paths": {"sign": "All 5 methods with a value have it negative, though they share that assumption.", "range_across_methods_1e-10_m3_C": 0.2, "as_percent_of_their_mean_size": 14.0}, "from_that_mean": {"r²SCAN": {"sign": "as of electrons", "Hall_density_1e22_per_cm3": 4.22, "Hall_density_per_atom": 0.505, "Hall_mobility_for_each_nm_of_path_cm2_V_s": 1.81}, "PBEsol": {"sign": "as of electrons", "Hall_density_1e22_per_cm3": 4.07, "Hall_density_per_atom": 0.487, "Hall_mobility_for_each_nm_of_path_cm2_V_s": 1.92}, "LAK": {"sign": "as of electrons", "Hall_density_1e22_per_cm3": 4.5, "Hall_density_per_atom": 0.538, "Hall_mobility_for_each_nm_of_path_cm2_V_s": 1.67}, "HSE06": {"sign": "as of electrons", "Hall_density_1e22_per_cm3": 4.57, "Hall_density_per_atom": 0.546, "Hall_mobility_for_each_nm_of_path_cm2_V_s": 1.61}, "r²SCAN with spin–orbit coupling": {"sign": "as of electrons", "Hall_density_1e22_per_cm3": 3.98, "Hall_density_per_atom": 0.476, "Hall_mobility_for_each_nm_of_path_cm2_V_s": 1.9}}, "by_band_in_r²SCAN_for_equal_paths": {"about": "The bands near the Fermi level, upwards in energy, but for those with next to no part. Two that a screw axis sticks together on a face of the zone count as one.", "bands": [{"percent_of_the_conductivity": 39.7, "part_of_the_mean_Hall_coefficient_1e-10_m3_C": 1.14}, {"percent_of_the_conductivity": 58.5, "part_of_the_mean_Hall_coefficient_1e-10_m3_C": -2.48}, {"percent_of_the_conductivity": 1.8, "part_of_the_mean_Hall_coefficient_1e-10_m3_C": -0.144}]}, "magnetoresistance": {"about": "The rise of the resistivity in a field, in % and to no finer than 0.001, for equal paths. It depends only on the field times the path. A mean is over fields and currents along x, y and z. These values have no lab check. In PBEsol the program warned that the magnetoresistance hadn't converged for some directions of the field.", "transverse_mean": {"r²SCAN": {"100 T nm": 1.5, "1000 T nm": 44.0}, "PBEsol": {"100 T nm": 1.8, "1000 T nm": 47.0}, "LAK": {"100 T nm": 1.4, "1000 T nm": 44.0}, "HSE06": {"100 T nm": 1.4, "1000 T nm": 44.0}, "r²SCAN with spin–orbit coupling": {"100 T nm": 1.5, "1000 T nm": 45.0}}, "longitudinal_mean": {"r²SCAN": {"100 T nm": 0.72, "1000 T nm": 20.0}, "PBEsol": {"100 T nm": 0.77, "1000 T nm": 21.0}, "LAK": {"100 T nm": 0.71, "1000 T nm": 20.0}, "HSE06": {"100 T nm": 0.71, "1000 T nm": 20.0}, "r²SCAN with spin–orbit coupling": {"100 T nm": 0.69, "1000 T nm": 20.0}}, "in_r²SCAN_at_100_T_nm": {"field along x": {"current along x": 0.7, "current along y": 1.2, "current along z": 1.9}, "field along y": {"current along x": 1.2, "current along y": 0.7, "current along z": 1.9}, "field along z": {"current along x": 1.4, "current along y": 1.4, "current along z": 0.76}}}, "Fermi_surface": {"r²SCAN": {"rho_lambda_1e-16_ohm_m2": {"along a": 7.86, "along c": 8.86, "mean": 8.17}, "mean_speed_1e5_m_s": 4.59, "ballistic_conductance_1e15_S_m2": {"(001)": 0.853, "(100)": 0.933, "(110)": 0.927, "(101)": 0.925, "(111)": 0.929}}, "PBEsol": {"rho_lambda_1e-16_ohm_m2": {"along a": 7.67, "along c": 8.72, "mean": 7.99}, "mean_speed_1e5_m_s": 4.31, "ballistic_conductance_1e15_S_m2": {"(001)": 0.872, "(100)": 0.958, "(110)": 0.95, "(101)": 0.945, "(111)": 0.95}}, "LAK": {"rho_lambda_1e-16_ohm_m2": {"along a": 8.04, "along c": 8.93, "mean": 8.32}, "mean_speed_1e5_m_s": 4.67, "ballistic_conductance_1e15_S_m2": {"(001)": 0.839, "(100)": 0.909, "(110)": 0.906, "(101)": 0.908, "(111)": 0.911}}, "HSE06": {"rho_lambda_1e-16_ohm_m2": {"along a": 8.22, "along c": 8.99, "mean": 8.46}, "mean_speed_1e5_m_s": 5.54, "ballistic_conductance_1e15_S_m2": {"(001)": 0.83, "(100)": 0.892, "(110)": 0.889, "(101)": 0.893, "(111)": 0.894}}, "r²SCAN with spin–orbit coupling": {"rho_lambda_1e-16_ohm_m2": {"along a": 7.93, "along c": 9.0, "mean": 8.26}, "mean_speed_1e5_m_s": 4.5, "ballistic_conductance_1e15_S_m2": {"(001)": 0.841, "(100)": 0.925, "(110)": 0.918, "(101)": 0.915, "(111)": 0.919}}}, "at_0_K": {"Hall_coefficient_1e-10_m3_C": {"r²SCAN": {"equal_mean_free_paths": {"field along a": -1.42, "field along c": -1.54, "mean": -1.46}, "equal_relaxation_times": {"field along a": -1.06, "field along c": -1.15, "mean": -1.09}}}, "largest_change_of_a_component_with_finer_meshes_and_sheets_in_r²SCAN": {"equal_mean_free_paths": {"1e-10_m3_C": 0.004, "percent_of_the_largest_component": 0.2}, "equal_relaxation_times": {"1e-10_m3_C": 0.002, "percent_of_the_largest_component": 0.2}}}, "copper_calculated_likewise": {"Hall_coefficient_at_295_K_1e-10_m3_C": {"with_the_phonons'_scattering": {"r²SCAN": -0.399, "PBEsol": -0.389, "RPBE": -0.477}, "equal_mean_free_paths": {"r²SCAN": -0.357, "PBEsol": -0.358, "LAK": -0.35, "HSE06": -0.375}, "equal_relaxation_times": {"r²SCAN": -0.452, "PBEsol": -0.453, "LAK": -0.444, "HSE06": -0.472}}, "transverse_magnetoresistance_at_100_T_nm_percent": {"r²SCAN": 0.027, "PBEsol": 0.027, "LAK": 0.027, "HSE06": 0.028}}, "structure_in_r²SCAN": {"conventional_cell": {"lengths_A": [4.2546, 4.2546, 7.9265], "angles_deg": [90.0, 90.0, 90.0]}, "primitive_vectors_A": [[-2.1273, 2.1273, 3.9632], [2.1273, -2.1273, 3.9632], [2.1273, 2.1273, -3.9632]], "fractional_sites": [["Mo", 0.2636, 0.2636, 0.0], ["Mo", 0.0136, 0.5136, 0.5], ["Mo", 0.4864, 0.9864, 0.5], ["Mo", 0.7364, 0.7364, 0.0], ["N", 0.0, 0.0, 0.0], ["N", 0.75, 0.25, 0.5]]}, "notes_on_the_results": {"doubts": ["In HSE06 the program warned of a possible lower state, with a gap or unpaired spins, though true metals can get that warning too. None was searched for.", "Its lattice has imaginary harmonic phonons at 295 K in r²SCAN, of up to 13i meV. Whether the real crystal keeps this structure wasn't calculated. In r²SCAN the program warned that its phonons hadn't converged with their meshes."]}, "run_times": ["r²SCAN relaxation of the crystal, with a search for lower electronic states, in our DFT code (6 atoms): 188 s on 32 vCPUs (AMD EPYC).", "r²SCAN Fermi sheets at 295 K, with their orbits in a magnetic field, in our DFT code, in which at least one calculation stopped for want of memory: 36 s on 16 vCPUs (AMD EPYC).", "r²SCAN Fermi sheets at 295 K, with their orbits in a magnetic field, in our DFT code (6 atoms): 70 s on 16 vCPUs (AMD EPYC).", "r²SCAN Fermi sheets at 0 K, with their orbits in a magnetic field, in our DFT code, 2 runs (6 atoms): 30 to 66 s each on 16 vCPUs (AMD EPYC).", "PBEsol Fermi sheets at 295 K, with their orbits in a magnetic field, in our DFT code, in which at least one calculation stopped for want of memory: 37 s on 16 vCPUs (Intel Xeon).", "PBEsol Fermi sheets at 295 K, with their orbits in a magnetic field, in our DFT code (6 atoms): 77 s on 16 vCPUs (AMD EPYC).", "LAK Fermi sheets at 295 K, with their orbits in a magnetic field, in our DFT code, in which at least one calculation stopped for want of memory: 84 s on 16 vCPUs (AMD EPYC).", "LAK Fermi sheets at 295 K, with their orbits in a magnetic field, in our DFT code (6 atoms): 41 s on 16 vCPUs (AMD EPYC).", "HSE06 Fermi sheets at 295 K, with their orbits in a magnetic field, in our DFT code (6 atoms): 293 s on 16 vCPUs (AMD EPYC).", "r²SCAN with spin–orbit coupling Fermi sheets at 295 K, with their orbits in a magnetic field, in our DFT code, in which at least one calculation stopped for want of memory: 123 s on 16 vCPUs (AMD EPYC).", "r²SCAN with spin–orbit coupling Fermi sheets at 295 K, with their orbits in a magnetic field, in our DFT code (6 atoms): 53 s on 16 vCPUs (AMD EPYC).", "r²SCAN phonons and their Hall coefficient, in our DFT code (6 atoms): 2,851 s on 32 vCPUs (AMD EPYC).", "r²SCAN Fermi sheets at 295 K, for the sum over their triangles, in our DFT code (6 atoms): 30 s on 16 vCPUs (AMD EPYC).", "PBEsol Fermi sheets at 295 K, for the sum over their triangles, in our DFT code, 2 runs (6 atoms): 32 to 217 s each on 16 vCPUs (AMD EPYC, Intel Xeon).", "LAK Fermi sheets at 295 K, for the sum over their triangles, in our DFT code (6 atoms): 74 s on 16 vCPUs (AMD EPYC).", "r²SCAN with spin–orbit coupling Fermi sheets at 295 K, for the sum over their triangles, in our DFT code (6 atoms): 200 s on 16 vCPUs (AMD EPYC)."]}